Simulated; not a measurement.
{"material": "amorphous Nb₂Zr₂O₉ on monolayer WSe₂", "family": "amorphous insulators on monolayer channels", "design": {"channel": "WSe2", "host": "Zr", "guest": "Nb", "share": 0.5, "nitrogen": 0}, "what": "one cell of amorphous Nb₂Zr₂O₉", "formula": "Nb16Zr16O72", "method": "Quenched from the melt with the learned potential PET-MAD, which also gave the vibrations, and relaxed with its cell in r²SCAN (our DFT code). The gap with vibrations is from one snapshot, so its difference from the gap at rest is noisy. A gap is at Γ. It passes over one filled level for every 20 anions, and up to as many empty ones that are spread over fewer than ten atoms. The number of empty levels that are passed over is 1 in r²SCAN, 1 in HSE06, and in dielectric-dependent PBE0 1 at rest and 2 in the snapshot. So those four gaps may not all end on the same level. With 1 empty level passed over in each, and the same filled ones, the gaps would be 3.85, 4.90, 5.53 and 5.24 eV. Our DFT code is version 0.2.0, and VASP is version 6.6.1, in our patched build r10. PET-MAD gives forces in two ways, as the gradient of its energy and by a quicker direct prediction, which needn't agree with it. This cell was quenched with the gradient, and the glasses in the method's own check against measurements with the direct forces. The optical permittivity is from r²SCAN in VASP.", "check_against_measurements": {"summary": "This method failed its check, against 20 barriers for holes by photoemission on MoS₂ and WS₂ of one or more layers. A change of insulator was 1.31 eV off (root mean square), where 0.5 was allowed and predicting no change gives 1.28. The values were 1.0 eV off, and the worst, one each of TiO₂ and ZnO, 2.5 eV. Three changes of channel on silica were 0.95 eV off, against 0.57. Six conduction edges by internal photoemission were from 0.4 eV too low to 1.4 eV too high. These figures are from before hydrogen was tethered to the anions in the melt. The channel's gap, which the barrier for electrons subtracts, is unchecked, as are the density, the permittivity and the bonds.", "properties": {}}, "caveats": ["By our own rule, a cell is partly crystallised if its cations' strongest Bragg peak is over half a perfect crystal's. Glassy ones have 0.15 to 0.4 of it, and some lie between.", "The hybrid's gaps of these glasses can miss those of real films by about 2 eV either way. Silica's is 9.9 eV against a measured 8.9 (Afanas'ev and Stesmans, 2000)."], "quench_ps": 14.1, "partly_crystallised": false, "density_g_cm3": 4.494, "optical_permittivity_zz": 4.248, "gap_ev": {"r2scan": 3.849, "hse06": 4.901, "dielectric_dependent_pbe0": 5.535, "dielectric_dependent_pbe0_with_vibrations": 5.316}, "cations": {"Nb": {"anions_around": 5.375, "median_bond_angstrom": 1.952}, "Zr": {"anions_around": 6.0, "median_bond_angstrom": 2.098}}, "largest_force_left_ev_angstrom": 0.028, "structure_from_learned_potential": {"lattice_angstrom": [[11.479, 0.0, 0.0], [0.0, 11.479, 0.0], [0.0, 0.0, 11.479]], "sites_fractional": [["O", 0.0148, 0.1437, 0.889], ["Nb", 0.7276, 0.8826, 0.0356], ["Zr", 0.5913, 0.9071, 0.7516], ["O", 0.3379, 0.1566, 0.5509], ["Nb", 0.487, 0.7526, 0.4838], ["O", 0.1422, 0.4448, 0.9705], ["O", 0.5319, 0.2956, 0.5014], ["Nb", 0.9884, 0.7677, 0.1969], ["O", 0.2963, 0.8168, 0.9417], ["O", 0.631, 0.9416, 0.9205], ["Zr", 0.4717, 0.7879, 0.2014], ["O", 0.6042, 0.2871, 0.9215], ["O", 0.8759, 0.6635, 0.2954], ["O", 0.3394, 0.4214, 0.5329], ["O", 0.7228, 0.4466, 0.4469], ["Zr", 0.3619, 0.2784, 0.4199], ["O", 0.4764, 0.3849, 0.3141], ["O", 0.4121, 0.5165, 0.8779], ["Zr", 0.1159, 0.1489, 0.2478], ["O", 0.9476, 0.8254, 0.5172], ["O", 0.9344, 0.4983, 0.4668], ["Nb", 0.7857, 0.8208, 0.5214], ["O", 0.8039, 0.7708, 0.9343], ["O", 0.9191, 0.5264, 0.9175], ["O", 0.4234, 0.1962, 0.0554], ["O", 0.2197, 0.2606, 0.3283], ["O", 0.4748, 0.6008, 0.5702], ["O", 0.1464, 0.5831, 0.4783], ["O", 0.2213, 0.0089, 0.2505], ["O", 0.4676, 0.3206, 0.7473], ["Zr", 0.0054, 0.6596, 0.54], ["Zr", 0.5052, 0.4233, 0.6102], ["Zr", 0.6478, 0.3048, 0.36], ["O", 0.4364, 0.96, 0.1231], ["O", 0.3201, 0.6979, 0.7541], ["O", 0.4356, 0.8688, 0.3611], ["O", 0.1838, 0.9715, 0.491], ["Zr", 0.2453, 0.8616, 0.3651], ["O", 0.7367, 0.5805, 0.7478], ["Nb", 0.8559, 0.1078, 0.4498], ["O", 0.4782, 0.6474, 0.3097], ["O", 0.1664, 0.0781, 0.0276], ["O", 0.4943, 0.8468, 0.6124], ["O", 0.7183, 0.4373, 0.2336], ["O", 0.8586, 0.8549, 0.1572], ["Zr", 0.4248, 0.5131, 0.2083], ["Nb", 0.4097, 0.678, 0.9039], ["O", 0.1132, 0.6686, 0.8712], ["O", 0.495, 0.4206, 0.0735], ["Zr", 0.2599, 0.9295, 0.0835], ["Nb", 0.228, 0.0596, 0.6159], ["O", 0.6726, 0.3796, 0.6688], ["Zr", 0.2764, 0.5899, 0.5847], ["Zr", 0.1055, 0.4721, 0.1418], ["O", 0.2561, 0.4981, 0.213], ["Nb", 0.187, 0.8014, 0.7885], ["O", 0.9685, 0.5617, 0.6898], ["O", 0.311, 0.7411, 0.4849], ["Zr", 0.8095, 0.4807, 0.6087], ["O", 0.4316, 0.6587, 0.0742], ["O", 0.7308, 0.2047, 0.488], ["O", 0.0404, 0.3376, 0.8187], ["O", 0.6273, 0.2405, 0.1774], ["O", 0.6454, 0.7692, 0.4383], ["Zr", 0.4306, 0.3422, 0.9218], ["Nb", 0.5063, 0.1148, 0.1606], ["O", 0.0823, 0.7976, 0.3255], ["O", 0.0795, 0.8777, 0.0889], ["Nb", 0.9504, 0.2097, 0.7216], ["O", 0.7886, 0.9635, 0.4212], ["O", 0.687, 0.5415, 0.9975], ["Zr", 0.6381, 0.2273, 0.7579], ["Nb", 0.0744, 0.5187, 0.818], ["O", 0.0058, 0.1311, 0.3796], ["Nb", 0.8495, 0.5083, 0.3266], ["Nb", 0.7878, 0.6108, 0.8943], ["Nb", 0.0116, 0.9997, 0.9821], ["O", 0.8164, 0.2733, 0.0465], ["O", 0.8046, 0.1907, 0.7923], ["O", 0.1127, 0.1523, 0.6749], ["O", 0.9613, 0.4341, 0.2386], ["Nb", 0.1264, 0.2623, 0.9485], ["O", 0.2877, 0.7978, 0.198], ["O", 0.7379, 0.8727, 0.6674], ["Zr", 0.6728, 0.3811, 0.0682], ["O", 0.9108, 0.3341, 0.6327], ["O", 0.8126, 0.6575, 0.5476], ["O", 0.2647, 0.9465, 0.7307], ["O", 0.5697, 0.0736, 0.7234], ["Nb", 0.8071, 0.1414, 0.1356], ["O", 0.5384, 0.7463, 0.8462], ["O", 0.4603, 0.1504, 0.3088], ["O", 0.1282, 0.7427, 0.65], ["O", 0.8469, 0.014, 0.9896], ["O", 0.1986, 0.5005, 0.7207], ["O", 0.1086, 0.2855, 0.1145], ["O", 0.6298, 0.7953, 0.1264], ["O", 0.8053, 0.1936, 0.2907], ["O", 0.9667, 0.0954, 0.1465], ["O", 0.2731, 0.2604, 0.8922], ["O", 0.672, 0.0332, 0.1336], ["O", 0.0618, 0.9062, 0.859], ["O", 0.0386, 0.6347, 0.1209], ["O", 0.9088, 0.094, 0.6039]]}, "structure_after_r2scan": {"lattice_angstrom": [[11.735, 0.171, 0.025], [0.171, 11.356, -0.02], [0.025, -0.02, 11.364]], "sites_fractional": [["O", 0.0108, 0.1456, 0.8922], ["Nb", 0.7303, 0.8797, 0.0446], ["Zr", 0.5892, 0.9064, 0.7542], ["O", 0.3404, 0.1583, 0.5553], ["Nb", 0.4841, 0.7573, 0.4879], ["O", 0.1432, 0.4409, 0.9677], ["O", 0.5356, 0.2937, 0.501], ["Nb", 0.9942, 0.77, 0.2004], ["O", 0.288, 0.8139, 0.9412], ["O", 0.6355, 0.9311, 0.9247], ["Zr", 0.4743, 0.7898, 0.2024], ["O", 0.6047, 0.2878, 0.9182], ["O", 0.8896, 0.6622, 0.3016], ["O", 0.3442, 0.4239, 0.5286], ["O", 0.7266, 0.4481, 0.4448], ["Zr", 0.3663, 0.2748, 0.42], ["O", 0.4786, 0.3849, 0.3134], ["O", 0.4049, 0.5169, 0.8786], ["Zr", 0.1122, 0.1553, 0.2578], ["O", 0.9378, 0.8264, 0.5161], ["O", 0.9356, 0.4888, 0.464], ["Nb", 0.7797, 0.8212, 0.5197], ["O", 0.8118, 0.7657, 0.9466], ["O", 0.9225, 0.5194, 0.9138], ["O", 0.4298, 0.1979, 0.0523], ["O", 0.2209, 0.2602, 0.3363], ["O", 0.473, 0.6044, 0.5716], ["O", 0.147, 0.581, 0.4721], ["O", 0.2148, 0.0114, 0.2479], ["O", 0.4708, 0.322, 0.7448], ["Zr", 0.0025, 0.6578, 0.5257], ["Zr", 0.5057, 0.4265, 0.6089], ["Zr", 0.6523, 0.3079, 0.3618], ["O", 0.4356, 0.9602, 0.1187], ["O", 0.3121, 0.696, 0.7489], ["O", 0.4312, 0.8722, 0.3627], ["O", 0.1857, 0.9798, 0.4873], ["Zr", 0.2444, 0.8615, 0.3649], ["O", 0.7445, 0.5892, 0.7464], ["Nb", 0.855, 0.1079, 0.4562], ["O", 0.4762, 0.6479, 0.3099], ["O", 0.1667, 0.0763, 0.0156], ["O", 0.4862, 0.8538, 0.6169], ["O", 0.7226, 0.4375, 0.2309], ["O", 0.8626, 0.8569, 0.167], ["Zr", 0.423, 0.5138, 0.208], ["Nb", 0.4028, 0.6804, 0.903], ["O", 0.1108, 0.665, 0.867], ["O", 0.4949, 0.4227, 0.0709], ["Zr", 0.2609, 0.9318, 0.0824], ["Nb", 0.2285, 0.0639, 0.6162], ["O", 0.6704, 0.3896, 0.6689], ["Zr", 0.2734, 0.5889, 0.5805], ["Zr", 0.1088, 0.47, 0.1392], ["O", 0.2585, 0.4963, 0.2057], ["Nb", 0.1787, 0.7979, 0.7817], ["O", 0.9716, 0.5627, 0.6819], ["O", 0.3101, 0.7419, 0.4847], ["Zr", 0.8095, 0.483, 0.6078], ["O", 0.4352, 0.6634, 0.0729], ["O", 0.7355, 0.2105, 0.4991], ["O", 0.0462, 0.3342, 0.8163], ["O", 0.6259, 0.2403, 0.1803], ["O", 0.6379, 0.7715, 0.4406], ["Zr", 0.4306, 0.3409, 0.9188], ["Nb", 0.5101, 0.1135, 0.1587], ["O", 0.0861, 0.794, 0.3318], ["O", 0.081, 0.881, 0.0936], ["Nb", 0.9495, 0.2076, 0.7264], ["O", 0.7822, 0.9676, 0.4234], ["O", 0.6909, 0.5399, 0.9957], ["Zr", 0.6436, 0.2302, 0.7529], ["Nb", 0.0735, 0.5146, 0.81], ["O", 0.001, 0.1372, 0.3865], ["Nb", 0.8529, 0.5057, 0.3235], ["Nb", 0.7935, 0.6083, 0.8964], ["Nb", 0.0104, 0.9989, 0.9837], ["O", 0.8118, 0.2703, 0.0466], ["O", 0.8044, 0.1924, 0.7955], ["O", 0.111, 0.1561, 0.672], ["O", 0.9631, 0.4307, 0.2325], ["Nb", 0.133, 0.2565, 0.9462], ["O", 0.2914, 0.7997, 0.1979], ["O", 0.7337, 0.8674, 0.6701], ["Zr", 0.6678, 0.3806, 0.0672], ["O", 0.9081, 0.3347, 0.6388], ["O", 0.8119, 0.6555, 0.5367], ["O", 0.2542, 0.9449, 0.7302], ["O", 0.574, 0.0756, 0.7296], ["Nb", 0.8088, 0.1397, 0.1378], ["O", 0.5267, 0.748, 0.8428], ["O", 0.4566, 0.1453, 0.306], ["O", 0.1187, 0.7455, 0.6425], ["O", 0.8475, 0.0116, 0.9971], ["O", 0.1983, 0.4956, 0.7149], ["O", 0.1158, 0.2825, 0.1148], ["O", 0.6349, 0.7933, 0.1371], ["O", 0.8024, 0.1928, 0.296], ["O", 0.9687, 0.1014, 0.1484], ["O", 0.2771, 0.2559, 0.8888], ["O", 0.6742, 0.0324, 0.1371], ["O", 0.0541, 0.9033, 0.8588], ["O", 0.0406, 0.6359, 0.1198], ["O", 0.9108, 0.0887, 0.6102]]}, "run_times": ["r²SCAN and HSE06 on the channel in our DFT code, 2 runs (3 to 12 atoms): 24 to 45 s each on 16 vCPUs (AMD EPYC, Intel Xeon).", "melt and quench of the film with PET-MAD, 16 runs (129 atoms): 1,500 to 3,827 s each on 4 vCPUs (AMD EPYC, Intel Xeon).", "relaxation of the sheet on the film with PET-MAD and D3, 16 runs (165 atoms): 243 to 749 s each on 4 vCPUs (AMD EPYC, Intel Xeon).", "r²SCAN+rVV10 relaxation of the stack in our DFT code, 16 runs (165 atoms): 70 to 288 s each on 16 vCPUs (AMD EPYC, Intel Xeon).", "melt, quench and vibrations of the glass with PET-MAD, on its energy's gradient, 6 runs (104 atoms): 2,337 to 2,603 s each on 4 vCPUs (Intel Xeon).", "r²SCAN relaxation of the glass in our DFT code, 6 runs (104 atoms): 203 to 690 s each on 16 vCPUs (AMD EPYC, Intel Xeon).", "levels of the glass in our DFT code, once with HSE06 and twice with dielectric-dependent PBE0, 6 runs (104 atoms): 228 to 450 s each on 16 vCPUs (AMD EPYC, Intel Xeon)."]}